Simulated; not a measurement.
{"formula": "Sc2Hf2Zr", "space_group": "R-3m", "property": "relaxed structure and formation energy", "method": {"name": "r²SCAN", "program": "dft", "known_error": "On alloys and other crystals with few anions or none in our tests, it missed measured formation enthalpies by 0.05 eV per atom and volumes by 1.5% on average. Its competing phases and elements may have used any of our builds. Put on one zero, their energies agreed within 0.13 meV per atom in nine of ten, but about one magnetic run in fifty ended in another state."}, "notes": ["A learned potential took the relaxation's first steps, and DFT finished it. No distortion of lower symmetry was looked for, except any that an order of spins or orbitals brings, so the crystal may be unstable against one.", "The values with spin–orbit coupling rest on a further run, with no atom moved and the spins started along c. All the others leave it out.", "The hull is built from a list of measured and predicted phases of these elements, in the same method. Most of those were relaxed by a learned potential and then loosely by DFT, which in a few left the potential's cell as it was.", "In our tests the cohesive energies of 22 transition metals missed by 0.4 eV per atom on average, and a compound carries its elements' errors in proportion.", "The states at the Fermi level are averaged over about 0.1 eV.", "The formation energy is relative to hcp Sc (ferromagnetic in r²SCAN, unlike the real metal; the moments lower that metal by about 40 meV per Sc atom), hcp Hf and ω-Zr (lower in r²SCAN than its usual form).", "Our list of phases has no other structure of this formula, so none was compared."], "caution": "Some of these results are doubtful; see the notes after them.", "values": {"formation_energy_eV_per_atom": 0.085, "energy_above_hull_meV_per_atom": 96, "cohesive_energy_eV_per_atom": 5.21, "band_gap_eV": 0.0, "states_at_fermi_level_per_eV_per_atom": 1.26, "unenhanced_sommerfeld_coefficient_mJ_per_K2_per_mol_of_atoms": 2.98, "density_g_per_cm3": 7.63, "volume_Å3_per_atom": 23.42, "magnetic_order": "antiferromagnetic", "kind_of_order_is_decided_in_this_method": true, "net_moment_μB_per_formula_unit": 0.0, "formation_energy_with_spin_orbit_eV_per_atom": 0.082, "band_gap_with_spin_orbit_eV": 0.0, "states_at_fermi_level_with_spin_orbit_per_eV_per_atom": 1.26, "dimensions_of_bonding": 3, "is_polar": false, "nearest_neighbours_Å": {"Hf–Hf": 3.08, "Sc–Sc": 3.2, "Zr–Zr": 3.2}, "neighbours": {"Sc": "6 Sc at 3.20 Å, 3 Zr at 3.25 Å and 3 Hf at 3.28 Å [cuboctahedron]", "Hf": "9 Hf (3 at 3.08 and 6 at 3.20 Å) and 3 Sc at 3.28 Å [cuboctahedron]", "Zr": "6 Zr at 3.20 Å and 6 Sc at 3.25 Å [cuboctahedron]"}, "lowest_mixture_of_other_formulas": [{"formula": "ScHf5", "space_group": "P-62m", "share_of_atoms": 0.36, "formation_energy_eV_per_atom": -0.006, "structure_is_from": "the Materials Project"}, {"formula": "Sc", "share_of_atoms": 0.34}, {"formula": "HfZr2", "space_group": "P6/mmm", "share_of_atoms": 0.3, "formation_energy_eV_per_atom": -0.03, "structure_is_from": "OQMD"}], "energy_above_that_mixture_meV_per_atom": 96}, "structure": {"cell": {"a": 3.197, "c": 39.69}, "sites": [["Sc", "6c", 0, 0, 0.4006], ["Hf", "6c", 0, 0, 0.1978], ["Zr", "3a", 0, 0, 0]], "relaxed_in": "r²SCAN", "before_relaxation": {"source": "a calculated one from the Alexandria database", "space_group": "R-3m", "cell": {"a": 3.188, "c": 39.433}, "sites": [["Sc", "6c", 0, 0, 0.4005], ["Hf", "6c", 0, 0, 0.1981], ["Zr", "3a", 0, 0, 0]]}}, "notes_on_the_results": {"notes": ["DFT often gives a metal weak moments that the real one lacks, so this one's may not be real."]}, "run_times": {"relaxation_and_ground_state": ["The learned potential PET-MAD, first guess at the structure, which DFT may not use (5 atoms): 17 s on 4 vCPUs (AMD EPYC).", "r²SCAN single point, 12 runs (5 atoms): from 10 s (289 k-points, light settings) to 76 s (675 k-points, spin-polarised) on 4 vCPUs (Intel Xeon), summing to 5.4 min.", "r²SCAN single point (10 atoms, 200 k-points, spin-polarised, light settings): 19 s on 16 vCPUs (Intel Xeon).", "r²SCAN relaxation, 2 runs (5 atoms, spin-polarised): 38 s (675 k-points, 5 steps) and 43 s (361 k-points, 6 steps) on 16 vCPUs (Intel Xeon).", "r²SCAN single point with band energies (5 atoms, 675 k-points, bands at 196 k-points, spin-polarised): 45 s on 16 vCPUs (Intel Xeon).", "r²SCAN single point with density of states (5 atoms, 196 k-points, 1,568-point k-mesh for the density of states, spin-polarised): 80 s on 4 vCPUs (Intel Xeon).", "r²SCAN+SOC single point with density of states (5 atoms, 196 k-points, 1,568-point k-mesh for the density of states): 49 s on 16 vCPUs (Intel Xeon).", "Together these used 80 vCPU-minutes."]}}